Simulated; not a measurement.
{"formula": "BaYbPBr", "space_group": "R3m", "property": "relaxed structure and formation energy", "method": {"name": "r²SCAN+rVV10", "program": "dft", "known_error": "On compounds with a large volume per atom in our tests, it missed measured formation enthalpies by 0.06 eV per atom and volumes by 1.7% on average. Its competing phases and elements may have used any of our builds. Put on one zero, their energies agreed within 0.13 meV per atom in nine of ten, but about one magnetic run in fifty ended in another state."}, "notes": ["A learned potential took the relaxation's first steps, and DFT finished it. No distortion of lower symmetry was looked for, except any that an order of spins or orbitals brings, so the crystal may be unstable against one.", "The hull is built from a list of measured and predicted phases of these elements, in the same method. Most of those were relaxed by a learned potential and then loosely by DFT, which in a few left the potential's cell as it was.", "Our list of phases has no other structure of this formula, so none was compared.", "r²SCAN binds trivalent Yb too weakly, by about 0.6 eV for each Yb atom beyond its usual error, and divalent YbCl₂ by 0.4, in our tests against measurement."], "caution": "Some of these results are doubtful; see the notes after them.", "structure": {"cell": {"a": 4.339, "c": 22.158}, "sites": [["Ba", "3a", 0, 0, 0], ["Yb", "3a", 0, 0, 0.4759], ["P", "3a", 0, 0, 0.7504], ["Br", "3a", 0, 0, 0.2287]], "relaxed_in": "r²SCAN+rVV10", "before_relaxation": {"source": "a calculated one from the Open Quantum Materials Database", "space_group": "R3m", "cell": {"a": 4.441, "c": 22.605}, "sites": [["Ba", "3a", 0, 0, 0], ["Yb", "3a", 0, 0, 0.4726], ["P", "3a", 0, 0, 0.7458], ["Br", "3a", 0, 0, 0.2262]]}}, "values": {"formation_energy_eV_per_atom": -1.776, "energy_above_hull_meV_per_atom": 94, "cohesive_energy_eV_per_atom": 4.15, "band_gap_eV": 0.0, "states_at_fermi_level_per_eV_per_atom": null, "unenhanced_sommerfeld_coefficient_mJ_per_K2_per_mol_of_atoms": null, "density_g_per_cm3": 5.81, "volume_Å3_per_atom": 30.1, "magnetic_order": "ferromagnetic", "kind_of_order_is_decided_in_this_method": false, "net_moment_μB_per_formula_unit": 0.08, "formation_energy_with_spin_orbit_eV_per_atom": -1.769, "band_gap_with_spin_orbit_eV": 0.0, "states_at_fermi_level_with_spin_orbit_per_eV_per_atom": null, "dimensions_of_bonding": 3, "is_polar": true, "nearest_neighbours_Å": {"Yb–P": 2.82, "Ba–P": 3.12, "Yb–Br": 3.15}, "neighbours": {"Ba": "3 P at 3.12 Å and 3 Br at 3.41 Å [BaP₃Br₃ octahedron, angles 79 to 96°]", "Yb": "3 P at 2.82 Å and 3 Br at 3.15 Å [YbP₃Br₃ octahedron, angles 86 to 100°]", "P": "3 Yb at 2.82 Å and 3 Ba at 3.12 Å", "Br": "3 Yb at 3.15 Å and 3 Ba at 3.41 Å"}, "lowest_mixture_of_other_formulas": [{"formula": "Yb4P3", "space_group": "I-43d", "share_of_atoms": 0.438, "formation_energy_eV_per_atom": -1.558, "structure_is_by_analogy": true}, {"formula": "Ba3PBr2", "space_group": "Fddd", "share_of_atoms": 0.375, "formation_energy_eV_per_atom": -1.889, "structure_is_from": "Alexandria"}, {"formula": "BaBr2", "space_group": "Pnma", "share_of_atoms": 0.188, "formation_energy_eV_per_atom": -2.556, "structure_is_from": "the Materials Project"}], "energy_above_that_mixture_meV_per_atom": 94}, "notes_on_the_results": {"notes": ["The values with spin–orbit coupling rest on a further run, with no atom moved and the spins started along c. All the others leave it out. The states vary steeply with energy near the Fermi level, so their average can be far from the density at that level itself.", "Through its 3 P and 3 Br, Ba shares edges with 6 Ba and 6 Yb, and corners with 6 Yb. Through its 3 P and 3 Br, Yb shares edges with 6 Ba and 6 Yb, and corners with 6 Ba.", "The formation energy is relative to bcc Ba, fcc Yb, black P (measured enthalpies usually start from red P or else from white P, which lies higher) and solid Br₂.", "The magnetic order is undecided, since no order with opposed spins was tried. DFT often gives a metal weak moments that the real one lacks, so this one's may not be real.", "It has no gap, as the valence and conduction bands overlap, by at least 0.16 eV. r²SCAN puts ytterbium's filled 4f states too high, which often closes a gap, and then makes its magnetic order unreliable. In that functional the crystal's electrons nearly fill whole bands, so the real one may well be a semiconductor.", "Its moment on Yb probably comes from its 4f states lying too high, since divalent Yb has none.", "No value is given for the states at the Fermi level or the Sommerfeld coefficient, since the states vary too steeply with energy there for an average to describe them."]}, "run_times": {"relaxation_and_ground_state": ["The learned potential PET-MAD, first guess at the structure, which DFT may not use (4 atoms): 13 s on 4 vCPUs (AMD EPYC).", "r²SCAN+rVV10 single point, 4 runs (4 atoms): from 10 s (256 k-points, light settings) to 19 s (256 k-points, spin-polarised, light settings) on 4 vCPUs (Intel Xeon), summing to 58 s.", "r²SCAN+rVV10 relaxation, 3 runs (4 atoms): from 12 s (338 k-points, spin-polarised, 6 steps) to 67 s (2,025 k-points, spin-polarised, 4 steps) on 16 vCPUs (Intel Xeon), summing to 1.7 min.", "r²SCAN+rVV10 single point with band energies (4 atoms, 2,025 k-points, bands at 180 k-points, spin-polarised): 30 s on 16 vCPUs (Intel Xeon).", "r²SCAN+rVV10 single point with density of states (4 atoms, 1,323 k-points, spin-polarised): 19 s on 16 vCPUs (AMD EPYC).", "r²SCAN+rVV10+SOC single point with density of states (4 atoms, 1,323 k-points): 83 s on 16 vCPUs (Intel Xeon).", "Together these used 67 vCPU-minutes."]}}